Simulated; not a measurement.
{"formula": "ZrSi", "space_group": "Cmcm", "property": "pair of antisites", "of": {"defect": "Si and Zr on each other's sites", "charge": 0}, "method": {"name": "r²SCAN supercell, relaxed in a fixed cell", "program": "dft", "known_error": "It wasn't checked against measurement; in seven tests a larger cell changed it by up to 0.34 eV, and may change it by more where the two atoms aren't neighbours or leave their sites."}, "notes": ["Two nearby atoms of unlike elements, from among Si and Zr, were exchanged in a supercell of 48 atoms that repeats every 9.9 Å, and all atoms were relaxed in the fixed cell."], "values": {"energy_to_exchange_two_nearby_atoms_eV": 5.67}, "structure": {"cell": {"a": 3.768, "b": 9.945, "c": 3.761}, "sites": [["Zr", "4c", 0, 0.1451, 0.25], ["Si", "4c", 0, 0.4221, 0.25]], "relaxed_in": "r²SCAN", "starting_structure": "a measured one from the Crystallography Open Database"}, "ground_state": {"method": "r²SCAN", "program": "dft", "energy_above_hull_meV_per_atom": 0, "magnetic_order": "none"}, "notes_on_the_results": {"notes": ["The cheapest pair is Si–Zr (2.74 Å), whose exchange takes 5.67 eV.", "The mean distance to the atoms that were nearest to each site goes from 2.44 to 2.80 Å with Zr on Si's site and from 2.79 to 2.89 Å with Si on Zr's site. The distances that shorten by 0.4 Å or more, to under 3.6 Å, are 1 Si–Zr from 3.38 to 2.68 Å, 1 Si–Zr from 3.38 to 2.78 Å, 2 Si–Zr from 3.76 to 2.89 Å, 1 Si–Si from 2.74 to 2.33 Å, 1 Si–Zr from 3.76 to 3.12 Å and 1 Si–Zr from 4.34 to 3.45 Å. Besides, 1 Si and 1 Zr move by 1.0 to 1.1 Å.", "A learned potential (PET-OMat) gave DFT its first guess, and found no other low minimum by pushing the atoms around this pair, leaving aside any in which it goes back. A further pair was relaxed only with that potential, which puts Si–Zr (2.91 Å) higher, though it can misrank them."]}, "run_times": {"this_property": ["The learned potential PET-OMat, relaxations of a supercell with an antisite pair (48 atoms, 2 defect positions): 31 s on 16 vCPUs (AMD EPYC).", "r²SCAN relaxation in a fixed cell, 2 runs (48 atoms, 3×3×3 k-mesh): 1.9 min (4 steps) and 5.9 min (8 steps) on 16 vCPUs (AMD EPYC).", "r²SCAN single point, 3 runs (48 atoms): from 2.1 min (3×3×3 k-mesh, spin-polarised) to 4.9 min (192 k-points) on 16 vCPUs, summing to 11 min.", "r²SCAN single point, 2 runs (4 atoms): 6 s (324 k-points) and 19 s (2,304 k-points) on 4 vCPUs (Intel Xeon).", "Together these used 5.2 vCPU-hours.", "Its runs, timed or not, include those on the perfect crystal."]}}